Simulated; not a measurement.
{"formula": "GeF3", "space_group": "P4_2/mcm", "property": "electric field gradients and quadrupole couplings", "method": {"name": "r²SCAN", "program": "dft", "known_error": "In our tests on 74 crystals, 83 quadrupole couplings of various elements lay typically 10% from the measured ones, and within 25% four times in five, though small ones can be far off."}, "notes": ["The gradients are for atoms at rest. Vzz is the tensor's principal value of largest size. A coupling is the size of eQVzz/h, for the isotope's tabulated quadrupole moment Q (Stone, IAEA, INDC(NDS)-0833, 2021). A site's number counts its element's sites in the structure's order.", "The remaining notes are on the crystal's structure and ground state.", "The gap of a halide in r²SCAN is typically 25 to 35% too narrow, by our tests."], "caution": "The crystal's structure or ground state is in some doubt; see the notes after the results.", "values": {"sites": {"Ge1": {"Vzz_1e21_V_per_m2": -3.12, "asymmetry": 0.52, "Vzz_axis": "at right angles to c (towards a neighbouring F)", "isotope": "73Ge", "quadrupole_coupling_size_MHz": 14.8, "highest_NQR_line_MHz": 2.41}, "Ge2": {"Vzz_1e21_V_per_m2": 1.64, "asymmetry": 0.0, "Vzz_axis": "along c", "isotope": "73Ge", "quadrupole_coupling_size_MHz": 7.75, "highest_NQR_line_MHz": 1.29}, "F1": {"Vzz_1e21_V_per_m2": 14.2, "asymmetry": 0.44}, "F2": {"Vzz_1e21_V_per_m2": 17.2, "asymmetry": 0.04}}}, "structure": {"cell": {"a": 4.68, "c": 8.794}, "sites": [["Ge", "2a", 0, 0, 0], ["Ge", "2d", 0.5, 0.5, 0.25], ["F", "4i", 0.2709, 0.2709, 0], ["F", "8o", 0.1969, 0.1969, 0.3564]], "relaxed_in": "r²SCAN", "starting_structure": "a guess, made by putting other elements into another crystal's structure, and relaxing or resizing it with learned potentials"}, "ground_state": {"method": "r²SCAN", "program": "dft", "energy_above_hull_meV_per_atom": 52, "magnetic_order": "none"}, "notes_on_the_results": {"notes": ["By Löwdin's projections, Ge1's p orbital along the axis of Vzz holds 0.46 electrons, and the two across it 0.46 each on average; Ge2's p orbital along the axis of Vzz holds 0.29 electrons, and the two across it 0.30 each on average. These counts move charge from anions to cations, so they compare only between sites with like neighbours, and to about 0.03 electron. In our tests an imbalance of under 0.2 electron followed the gradient poorly.", "The remaining notes are on the crystal's structure and ground state.", "Another structure of this formula, one built by analogy in space group Fm-3m, lies 18 meV per atom below the crystal."]}, "run_times": {"this_property": ["r²SCAN single point with electric field gradients (16 atoms, 192 k-points): 14 s on 4 vCPUs (Intel Xeon).", "r²SCAN single point (16 atoms, 192 k-points): 22 s on 4 vCPUs (Intel Xeon).", "Together these used 2.4 vCPU-minutes."]}}